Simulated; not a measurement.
{"formula": "Sc2CrGa3", "space_group": "P6_3/mmc", "property": "relaxed structure and formation energy", "method": {"name": "r²SCAN", "program": "dft", "known_error": "On magnetic metals in our tests, it missed measured formation enthalpies by 0.08 eV per atom and volumes by 2% on average. Its competing phases and elements may have used any of our builds. Put on one zero, their energies agreed within 0.13 meV per atom in nine of ten, but about one magnetic run in fifty ended in another state."}, "notes": ["A learned potential took the relaxation's first steps, and DFT finished it. No distortion of lower symmetry was looked for, except any that an order of spins or orbitals brings, so the crystal may be unstable against one.", "The hull is built from a list of measured and predicted phases of these elements, in the same method. Most of those were relaxed by a learned potential and then loosely by DFT, which in a few left the potential's cell as it was.", "In our tests the cohesive energies of 22 transition metals missed by 0.4 eV per atom on average, and a compound carries its elements' errors in proportion.", "The states at the Fermi level are averaged over about 0.1 eV.", "Our list of phases has no other structure of this formula, so none was compared.", "r²SCAN puts the magnetic metals Cr, Fe and Co too low in energy beside many of their compounds, so one that has been made can seem unstable, most of all where that element is among its competing phases. In our tests, the formation energies of CoSb, Co₂P, Zr₂Co, HfCo₂, FeGe, FeSi and Cr₃Si lay about 0.1 to 0.2 eV per atom above measured ones, but those of Pt's alloys with Cr or Fe (CrPt₃, FePt, FePt₃ and Fe₃Pt) lay about as far below.", "r²SCAN can give a metal moments that are too large, or that the real one lacks, and can choose the wrong order."], "values": {"formation_energy_eV_per_atom": -0.53, "energy_above_hull_meV_per_atom": 21, "cohesive_energy_eV_per_atom": 3.87, "band_gap_eV": 0.0, "states_at_fermi_level_per_eV_per_atom": 0.24, "unenhanced_sommerfeld_coefficient_mJ_per_K2_per_mol_of_atoms": 0.57, "density_g_per_cm3": 5.65, "volume_Å3_per_atom": 17.2, "magnetic_order": "ferromagnetic", "kind_of_order_is_decided_in_this_method": true, "net_moment_μB_per_formula_unit": 3.13, "dimensions_of_bonding": 3, "is_polar": false, "nearest_neighbours_Å": {"Cr–Ga": 2.6, "Sc–Ga": 2.96}, "neighbours": {"Sc": "9 Ga (3 at 2.96 and 6 at 3.12 Å), 3 Cr at 3.13 Å and 4 Sc (1 at 3.22 and 3 at 3.23 Å)", "Cr": "6 Ga at 2.60 Å and 6 Sc at 3.13 Å [icosahedron]", "Ga": "2 Cr at 2.60 Å, 4 Ga (2 at 2.63 and 2 at 2.73 Å) and 6 Sc (2 at 2.96 and 4 at 3.12 Å) [icosahedron]"}, "lowest_mixture_of_other_formulas": [{"formula": "Sc3Ga5", "space_group": "Pnma", "share_of_atoms": 0.667, "formation_energy_eV_per_atom": -0.655, "structure_is_from": "the Materials Project"}, {"formula": "ScGa", "space_group": "Cmcm", "share_of_atoms": 0.167, "formation_energy_eV_per_atom": -0.683, "structure_is_from": "the Materials Project"}, {"formula": "Cr", "share_of_atoms": 0.167}], "energy_above_that_mixture_meV_per_atom": 21}, "structure": {"cell": {"a": 5.357, "c": 8.303}, "sites": [["Sc", "4f", "1/3", "2/3", 0.0563], ["Cr", "2a", 0, 0, 0], ["Ga", "6h", 0.8304, 0.6608, 0.25]], "relaxed_in": "r²SCAN", "before_relaxation": {"source": "a calculated one from the Alexandria database", "space_group": "P6_3/mmc", "cell": {"a": 5.373, "c": 8.309}, "sites": [["Sc", "4f", "1/3", "2/3", 0.0544], ["Cr", "2a", 0, 0, 0], ["Ga", "6h", 0.831, 0.662, 0.25]]}}, "notes_on_the_results": {"notes": ["The formation energy is relative to hcp Sc (ferromagnetic in r²SCAN, unlike the real metal; the moments lower that metal by about 40 meV per Sc atom), antiferromagnetic bcc Cr and α-Ga.", "Its electrons could fill whole bands, but these overlap the next by at least 0.89 eV."]}, "run_times": {"relaxation_and_ground_state": ["The learned potential PET-OMat, first guess at the structure, which DFT may not use (12 atoms): 9 s on 4 vCPUs (AMD EPYC).", "r²SCAN single point, 4 runs (12 atoms): from 11 s (320 k-points, light settings) to 22 s (384 k-points, spin-polarised, light settings) on 4 vCPUs (AMD EPYC), summing to 63 s.", "r²SCAN single point, 9 runs (spin-polarised): from 8 s (12 atoms, 8×8×8 k-mesh, light settings) to 80 s (48 atoms, 80 k-points, light settings) on 16 vCPUs (AMD EPYC), summing to 5.0 min.", "r²SCAN relaxation, 2 runs (spin-polarised): 13 s (12 atoms, 245 k-points, 6 steps) and 22 s (24 atoms, 90 k-points, 5 steps) on 16 vCPUs (AMD EPYC).", "r²SCAN single point with band energies (12 atoms, 486 k-points, bands at 95 k-points, spin-polarised): 18 s on 16 vCPUs (AMD EPYC).", "Together these used 98 vCPU-minutes."]}}